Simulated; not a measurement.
{"formula": "Ac2CuCoO6", "space_group": "C2/m", "property": "magnetic ground state among collinear orders", "method": {"name": "r²SCAN+U (U = 2.3 eV on Co)", "program": "dft", "known_error": "On oxides and halides with a U in our tests, it told rightly whether a magnet has a net moment or is an antiferromagnet in 158 of 184, missed measured ordered moments by 0.3 μB on average, and gave an order to 10 of 11 that really have none."}, "notes": ["The moments are spins alone, and a site's is that within a sphere whose radius is about 0.4 of its atom's shortest bond.", "A label such as O2 counts that element's sites, in the structure's order.", "The values with spin–orbit coupling rest on a further run, with no atom moved and the spins started along c. All the others leave it out."], "caution": "Some of these results are doubtful; see the notes after them.", "values": {"magnetic_order": "ferrimagnetic", "kind_of_order_is_decided_in_this_method": true, "net_moment_μB_per_formula_unit": 2.0, "magnetisation_T": 0.19, "site_moments_μB": {"Cu": -0.86, "Co": 2.75, "O2": 0.04, "O1": -0.05, "O3": -0.05}, "with_spin_orbit": {"sizes_of_spin_moments_μB": {"Cu": 0.86, "Co": 2.75}, "net_spin_moment_μB_per_formula_unit": 2.0}, "without_it_on_the_same_k_points": {"sizes_of_spin_moments_μB": {"Cu": 0.86, "Co": 2.75}, "net_spin_moment_μB_per_formula_unit": 2.0}, "list_of_orders": [{"order": "parallel spins on Co with Cu opposed", "energy_meV_per_magnetic_atom": 0}, {"order": "spins opposed in 1/4 of the Co–Co pairs at 5.54 Å and 1/4 at 5.61 Å", "energy_meV_per_magnetic_atom": 101}, {"order": "spins opposed in 1/4 of the Co–Co pairs at 5.54 Å and 1/4 at 5.61 Å (0.8 μB on only half of the Cu)", "energy_meV_per_magnetic_atom": 136}, {"order": "spins opposed in half of the Co–Co pairs at 5.54 Å and all at 5.61 Å", "energy_meV_per_magnetic_atom": 139}, {"order": "spins opposed in all of the Co–Co pairs at 5.54 Å and none at 5.61 Å", "energy_meV_per_magnetic_atom": 155}]}, "structure": {"cell": {"a": 7.725, "b": 7.957, "c": 5.534, "beta": 134.29}, "sites": [["Cu", "2c", 0, 0, 0.5], ["Co", "2d", 0, 0.5, 0.5], ["Ac", "4g", 0, 0.2502, 0], ["O", "4h", 0, 0.2488, 0.5], ["O", "4i", 0.2366, 0, 0.4615], ["O", "4i", 0.268, 0, 0.9975]], "relaxed_in": "r²SCAN+U (U = 2.3 eV on Co)", "starting_structure": "a calculated one from the Alexandria database"}, "ground_state": {"method": "r²SCAN+U", "program": "dft", "energy_above_hull_meV_per_atom": 0}, "notes_on_the_results": {"notes": ["By their coarse meshes of k-points, the list's energies can be several meV off.", "Spins are opposed in all of the Co–Cu pairs at 3.86 Å and in all at 3.96 Å. The pairs that O bridges at over 140° are Co–O–Cu at 3.86 to 3.98 Å (171 to 180°), all opposed.", "This is the lowest state found from 15 collinear starts. The list's distances and energies, per Cu or Co atom, are from rougher runs with fewer k-points, on the structure relaxed from parallel spins. With the two compared states relaxed and with the full k-points, the best other state of short period whose large spins aren't parallel (spins opposed in half of the pairs at 5.54 Å and all at 5.61 Å) lies 128 meV per Cu or Co atom higher. An order that turns over less often, as with two layers up and two down, or unevenly, as with one spin in four, lies closer to parallel spins, at +101 meV per Cu or Co atom in the rougher runs, but isn't counted as the best other state. At least one more order whose period is longer than the shortest in its direction lies closer too, and isn't counted either. The list leaves out further states, from +107 up. In the list, the states at +136 and +155 are metals.", "The electrons with a U may settle in several states, and this is the lowest that a search found in this cell. A run that starts from free atoms' orbitals, with high parallel spins, ends instead in a metal. That lies 2 meV per atom above the lowest state that a search of the orbitals finds, with both on a starting guess that a learned potential had relaxed and DFT hadn't.", "The crystal has moments on Cu, which has no U, and in our tests on such compounds so narrow a gap in r²SCAN+U was typically a seventh of HSE06's."]}}